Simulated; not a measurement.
{"formula": "YRh2Al2", "space_group": "P4/nmm", "property": "plasma frequency and Fermi velocity", "method": {"name": "r²SCAN", "program": "The DFT code and BoltzTraP2 26.3.1", "known_error": "In our tests on 28 metals, its plasma frequencies missed the measured ones by 13% in the median and were mostly too high, most of all in the magnets Fe and FeSn, at 1.7 and 2.6 times the measured."}, "notes": ["BoltzTraP2 interpolated the bands from 720 irreducible k-points. The sums over the Fermi surface are at 300 K, without spin–orbit coupling. The plasma frequency is Drude's, unscreened. All electrons are taken to have one mean free path λ, which isn't calculated. Correlations that make electrons heavier are left out."], "structure": {"origin_choice": 2, "cell": {"a": 4.237, "c": 9.86}, "sites": [["Y", "2c", 0.25, 0.25, 0.2375], ["Rh", "2a", 0.75, 0.25, 0], ["Rh", "2c", 0.25, 0.25, 0.6313], ["Al", "2b", 0.75, 0.25, 0.5], ["Al", "2c", 0.25, 0.25, 0.8787]], "relaxed_in": "r²SCAN", "starting_structure": "a calculated one from the Alexandria database"}, "values": {"plasma_frequency_eV": 4.23, "rms_fermi_velocity_1e5_m_per_s": 4.97, "resistivity_times_mean_free_path_1e-16_ohm_m2": 14.5, "lowest_plasma_frequency_eV": 3.59, "highest_plasma_frequency_eV": 4.51, "resistivity_times_mean_free_path_along_best_axis_1e-16_ohm_m2": 12.3, "resistivity_times_mean_free_path_along_worst_axis_1e-16_ohm_m2": 22.2}, "ground_state": {"method": "r²SCAN", "program": "dft", "energy_above_hull_meV_per_atom": 69, "magnetic_order": "none"}, "notes_on_the_results": {"notes": ["The plasma frequency is 4.51 eV in the ab plane and 3.59 along c, with a root mean square of 4.23. On their own k-mesh, these sums have 0.49 states per eV and atom at the Fermi level.", "The resistivity times λ is 12.3 × 10⁻¹⁶ Ω m² in the ab plane and 22.2 along c, with a harmonic mean of 14.5."]}, "run_times": {"this_property": ["r²SCAN single point with band energies (10 atoms, 256 k-points, bands at 56 k-points): 13 s on 4 vCPUs (AMD EPYC).", "r²SCAN single point with band energies, 6 runs (10 atoms, 256 k-points): from 6 s (bands at 126 k-points) to 14 s (bands at 720 k-points) on 16 vCPUs, summing to 60 s.", "BoltzTraP2, band interpolation and Boltzmann transport, 4 runs (10 atoms, 10 bands): from 4 s (56 irreducible k-points) to 8 s (720 irreducible k-points) on 4 vCPUs (AMD EPYC), summing to 21 s.", "Together these used 18 vCPU-minutes."]}}